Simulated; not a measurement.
{"formula": "C4H14CuK2N6O8", "space_group": "P2_1/c", "property": "electric field gradients and quadrupole couplings", "method": {"name": "r²SCAN+rVV10", "program": "dft", "known_error": "In our tests on 74 crystals, none a known magnet or with a U, 83 quadrupole couplings lay typically 10% from the measured ones, but small ones can be far off, and in four salts with nearly degenerate d orbitals Fe's Mössbauer splittings were mostly 1.6 to 3 times too large."}, "notes": ["The gradients are for atoms at rest. Vzz is the tensor's principal value of largest size. A coupling is the size of eQVzz/h, for the isotope's tabulated quadrupole moment Q (Stone, IAEA, INDC(NDS)-0833, 2021). A site's number counts its element's sites in the structure's order.", "The gradients are those of the magnetic state, whose order, uneven filling of the orbitals or slight distortion can give a site a gradient or an asymmetry that the structure's symmetry forbids. Where it makes a site's atoms differ, the largest is given. An NQR line leaves out the hyperfine field of that order, which would split it.", "Our tests had no ²H, and no ¹⁴N in a molecule. Where water or a CH₃, NH₃ or NH₄ group turns, a measured coupling is an average, and can be far smaller.", "The remaining notes are on the crystal's structure and ground state.", "Without a U, the gap in r²SCAN+rVV10 of a compound with moments on an open d shell can be several times too narrow.", "r²SCAN+rVV10 can choose the wrong magnetic order, or give one to a crystal that really has none."], "caution": "Some of these results are doubtful; see the notes after them.", "structure": {"cell": {"a": 3.735, "b": 13.053, "c": 13.976, "beta": 102.59}, "sites": [["K", "4e", 0.2706, 0.0887, 0.3611], ["Cu", "2a", 0, 0, 0], ["C", "4e", 0.1276, 0.725, 0.4972], ["C", "4e", 0.2645, 0.6283, 0.3531], ["O", "4e", 0.116, 0.6837, 0.0277], ["O", "4e", 0.2325, 0.0629, 0.6197], ["O", "4e", 0.3638, 0.6447, 0.2732], ["O", "4e", 0.372, 0.1825, 0.7852], ["N", "4e", 0.0411, 0.6429, 0.5427], ["N", "4e", 0.1788, 0.5383, 0.3838], ["N", "4e", 0.2436, 0.7144, 0.4103], ["H", "4e", 0.0935, 0.1065, 0.567], ["H", "4e", 0.0826, 0.1656, 0.9026], ["H", "4e", 0.211, 0.0163, 0.8347], ["H", "4e", 0.2752, 0.1048, 0.6794], ["H", "4e", 0.3196, 0.7192, 0.8833], ["H", "4e", 0.4338, 0.6584, 0.6609], ["H", "4e", 0.5219, 0.7445, 0.7397]], "relaxed_in": "r²SCAN+rVV10", "starting_structure": "a measured one from the Crystallography Open Database"}, "values": {"sites": {"K": {"Vzz_1e21_V_per_m2": -2.39, "asymmetry": 0.41, "isotope": "39K", "quadrupole_coupling_size_MHz": 3.48, "highest_NQR_line_MHz": 1.79}, "Cu": {"Vzz_1e21_V_per_m2": -3.8, "asymmetry": 0.61, "Vzz_axis": "at 87° to its shortest bond (to N)", "isotope": "63Cu", "quadrupole_coupling_size_MHz": 20.2, "highest_NQR_line_MHz": 10.7}, "C1": {"Vzz_1e21_V_per_m2": 2.64, "asymmetry": 0.71}, "C2": {"Vzz_1e21_V_per_m2": 2.4, "asymmetry": 0.88}, "O1": {"Vzz_1e21_V_per_m2": 12.3, "asymmetry": 0.95, "isotope": "17O", "quadrupole_coupling_size_MHz": 7.59, "highest_NQR_line_MHz": 2.02}, "O2": {"Vzz_1e21_V_per_m2": -12.5, "asymmetry": 0.91, "isotope": "17O", "quadrupole_coupling_size_MHz": 7.75, "highest_NQR_line_MHz": 2.08}, "O3": {"Vzz_1e21_V_per_m2": 12.5, "asymmetry": 0.77, "isotope": "17O", "quadrupole_coupling_size_MHz": 7.75, "highest_NQR_line_MHz": 2.13}, "O4": {"Vzz_1e21_V_per_m2": -12.2, "asymmetry": 0.9, "isotope": "17O", "quadrupole_coupling_size_MHz": 7.56, "highest_NQR_line_MHz": 2.03}, "N1": {"Vzz_1e21_V_per_m2": 4.96, "asymmetry": 0.32, "isotope": "14N", "quadrupole_coupling_size_MHz": 2.45, "highest_NQR_line_MHz": 2.04}, "N2": {"Vzz_1e21_V_per_m2": 5.09, "asymmetry": 0.39, "isotope": "14N", "quadrupole_coupling_size_MHz": 2.52, "highest_NQR_line_MHz": 2.13}, "N3": {"Vzz_1e21_V_per_m2": -8.49, "asymmetry": 0.12, "isotope": "14N", "quadrupole_coupling_size_MHz": 4.2, "highest_NQR_line_MHz": 3.27}, "H1": {"Vzz_1e21_V_per_m2": 3.21, "asymmetry": 0.14, "isotope": "2H", "quadrupole_coupling_size_MHz": 0.222, "highest_NQR_line_MHz": 0.174}, "H2": {"Vzz_1e21_V_per_m2": 3.41, "asymmetry": 0.1, "isotope": "2H", "quadrupole_coupling_size_MHz": 0.236, "highest_NQR_line_MHz": 0.183}, "H3": {"Vzz_1e21_V_per_m2": 3.68, "asymmetry": 0.11, "isotope": "2H", "quadrupole_coupling_size_MHz": 0.255, "highest_NQR_line_MHz": 0.198}, "H4": {"Vzz_1e21_V_per_m2": 3.36, "asymmetry": 0.13, "isotope": "2H", "quadrupole_coupling_size_MHz": 0.232, "highest_NQR_line_MHz": 0.181}, "H5": {"Vzz_1e21_V_per_m2": 3.6, "asymmetry": 0.18, "isotope": "2H", "quadrupole_coupling_size_MHz": 0.249, "highest_NQR_line_MHz": 0.198}, "H6": {"Vzz_1e21_V_per_m2": 3.66, "asymmetry": 0.11, "isotope": "2H", "quadrupole_coupling_size_MHz": 0.253, "highest_NQR_line_MHz": 0.197}, "H7": {"Vzz_1e21_V_per_m2": 2.81, "asymmetry": 0.1, "isotope": "2H", "quadrupole_coupling_size_MHz": 0.194, "highest_NQR_line_MHz": 0.15}}}, "ground_state": {"method": "r²SCAN+rVV10", "program": "dft", "energy_above_hull_meV_per_atom": 50, "magnetic_order": "ferromagnetic", "kind_of_order_is_decided_in_this_method": false}, "notes_on_the_results": {"notes": ["By Löwdin's projections, Cu's d orbitals hold 9.32 electrons, and dxy + dx²−y² − (dxz + dyz)/2 − dz² is −0.54, with z along the axis of Vzz. These counts move charge from anions to cations, so they compare only between sites with like neighbours, and to about 0.03 electron. A positive imbalance makes Vzz more positive, but uneven p orbitals, which aren't counted, often outweigh it.", "Where the asymmetry is near 1, Vzz's sign and axis say little.", "The remaining notes are on the crystal's structure and ground state.", "Its volume ends 6% smaller than in the measured structure from which it began.", "The magnetic order is undecided, since the lowest states are too close to rank with confidence."]}, "run_times": {"this_property": ["r²SCAN+rVV10 single point with electric field gradients (70 atoms, 56 k-points, spin-polarised): 79 s on 16 vCPUs (AMD EPYC).", "r²SCAN+rVV10 single point (70 atoms, 56 k-points, spin-polarised): 98 s on 16 vCPUs (AMD EPYC).", "Together these used 47 vCPU-minutes."]}}